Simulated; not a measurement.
{"formula": "BaTiO3", "space_group": "R3m", "property": "point defect", "of": {"defect": "interstitial Co"}, "method": {"name": "DD-RSH-CAM supercell at one k-point, with the atoms relaxed from where r²SCAN left them after a search in PBEsol, and corrected for its size", "program": "VASP 6.6.1, with our DFT code for the band gap and the permittivities, and pydefect 0.10.1 for the correction", "known_error": "Only four levels of V to Ni in semiconductors were checked, which were 0.5 eV from measured ones on average and up to 1.2; those tests had no relaxation in the hybrid. This method failed a later check on impurities of many sorts, though it would have passed without the cases in Ge. It missed 6 of 24 measured levels, and we allowed at most a fifth. With each missed one put at a band edge, it was off by 19% of the gap on average, and a guess of mid-gap by 28%. That leaves out 82 more, which it hadn't settled or hadn't been run for. Of the 17 in hosts other than Ge it missed 3, and was off by 14%, against that guess's 25%."}, "notes": ["Charges from +4 to +1 were calculated, in a supercell of 60 atoms whose images lie 9.8 Å apart. There, at one mean-value k-point, away from Γ, VASP relaxed 23 defect structures with PBEsol, and then, with r²SCAN, the best at each charge that the defect held. A relaxation stops, often at its first step in the second functional, once it is predicted to gain under 4 meV more in the first or 8 meV in the second, and that gain is counted. One that runs out of steps may have up to 50 meV left. The size correction (after Kumagai and Oba) uses a static permittivity of 24 to 46 by axis.", "VASP then relaxed the perfect cell and four of the defect's structures in DD-RSH-CAM, on the same lattice. The perfect cell's atoms moved by up to 0.03 Å, which gained 0.18 eV, and the defect's structures were given the same moves beforehand. The valence-band top is the perfect cell's highest level, moved by r²SCAN's step from its k-point to the true top. The gap of 5.22 eV is DD-RSH-CAM's by our DFT code on r²SCAN's structure, plus the 0.26 eV by which relaxing widened it at the cell's k-point. DD-RSH-CAM's share of exact exchange falls from 100% at short range to 19% at long range, which is the inverse of the crystal's electronic permittivity, and is half way between at 0.3 Å. Where a band edge is made of d levels whose shell isn't full, DD-RSH-CAM's gap can be far too wide: by 1 to 3 eV in the monoxides from MnO to NiO (Liu et al., 2020, J. Phys.: Condens. Matter 32, 015502). In our tests it is 0.7 eV too wide in TiO₂, whose shell is empty, and in LiCoO₂, whose cobalt has no moment, it is 6.5 eV where HSE06 gives 4.2.", "Only its likeliest places were calculated, so a lower one may have been missed. Only the nearest neighbours are listed, so longer bonds may be left out.", "The remaining notes are on the crystal's structure and ground state.", "The gap in r²SCAN is typically 20 to 30% too narrow, by our tests."], "caution": "Some of these results are doubtful; see the notes after them.", "structure": {"cell": {"a": 5.68, "c": 6.994}, "sites": [["Ba", "3a", 0, 0, 0], ["Ti", "3a", 0, 0, 0.4865], ["O", "9b", 0.1635, 0.8365, 0.3496]], "relaxed_in": "r²SCAN", "starting_structure": "a measured one from the Crystallography Open Database"}, "values": {"host_band_gap_eV": 5.22, "further_charges_may_be_stable": true}, "ground_state": {"method": "r²SCAN", "program": "our DFT code", "energy_above_hull_meV_per_atom": 0, "magnetic_order": "none"}, "notes_on_the_results": {"notes": ["With r²SCAN, VASP also ran the states that are stable or nearly so in a larger supercell, of 130 atoms whose images lie 12.7 Å apart, but not every run there finished and came to rest. So they all keep the first cell's energies.", "As the Fermi level rises through the gap, the defect's charge goes from +4 to +3, then +2, then +1, then 0. (+4/+3) lies 0.39 eV above the valence-band top and 4.83 eV below the conduction-band bottom. (+3/+2) lies 2.38 eV above the valence-band top and 2.84 eV below the conduction-band bottom. (+2/+1) lies 4.49 eV above the valence-band top and 0.73 eV below the conduction-band bottom. (+1/0) is shallow: no supercell had that charge, and a hydrogen-like model with a calculated band mass of 2.5 free-electron masses binds it by roughly 0.024 eV. No negative state was found to be stable in the gap.", "Counting from the valence-band top, the study from r²SCAN's energies, in HSE06's gap of 4.0 eV, has (+4/+3) at 0.83 eV; (+3/+2) at 1.82 eV; (+2/+1) at 2.89 eV; (+1/0) shallow, about 0.024 eV from the conduction-band bottom by a hydrogen-like model. That puts (+4/+3) 3.13 eV, (+3/+2) 2.14 eV and (+2/+1) 1.07 eV below HSE06's conduction-band bottom.", "At a charge of +3, with two unpaired electrons and 97% of the atoms' spin on one Co, it has 4 O at 1.81 Å. At a charge of +2, with one unpaired electron and 91% of the atoms' spin on one Co, it has 4 O at 1.86 to 1.92 Å. At a charge of +4, with three unpaired electrons and 91% of the atoms' spin on one Co, it has 4 O at 1.77 Å. At a charge of +1, it has 4 O at 1.96 Å.", "The defect's own relaxation in DD-RSH-CAM gained 0.13 eV at +4, 0.08 eV at +3, 0.07 eV at +2 and 0.06 eV at +1.", "At a charge of +3 the defect can capture an electron from the conduction-band bottom, which frees 2.84 eV. The atoms then move, by 1.5 amu^½ Å in mass-weighted distance, and give 0.90 eV to phonons, so the emission peaks at 1.95 eV. Of that relaxation, 0.31 eV is the correction for the cell's size, mostly for the ions' polarisation beyond it. The motion and its forces are only those within the cell. By the forces that set off that motion, the phonons' mean energy is 74 meV, and so the Huang–Rhys factor is 12. That makes the band 0.61 eV wide at half its height in the cold, and 0.64 eV at 300 K. The two states' parabolas cross 1.1 eV up, which is the classical barrier to capture without light. Any error in DD-RSH-CAM's gap passes into these energies. Stiff modes rule the phonons' mean energy, so the Huang–Rhys factor is a lower bound. This isn't the light of a transition within Co's own d or f shells, which wasn't calculated. This hybrid's light wasn't checked against measurement.", "Where Co has a partly filled d or f shell, its levels are less sure, since its starting structures and spins come from semilocal functionals, and a hybrid too can misplace such a shell. No run was made at a charge of 0, so a deeper state there isn't ruled out. No run was made at a negative charge, since the search stops where PBEsol shows no level of the defect's own for more electrons, so such a state isn't ruled out.", "A shallow level's depth isn't the hybrid's own, since the model takes its mass and permittivity from the study in r²SCAN. In the study in r²SCAN, one electron traps itself in the perfect crystal by 0.27 eV, which is more than a shallow level here binds it. So it may trap itself beside the defect too, and that level be deeper.", "The functionals r²SCAN, HSE06 and DD-RSH-CAM agree that this defect can turn positive (a donor level), and that it is stable at a charge of +4, +3, +2, +1 and 0. A level counts here however deep it is, and needn't dope the crystal. Further charges may be stable in each. Of the levels that can be compared, (+4/+3) differs most: r²SCAN, HSE06 and DD-RSH-CAM put it 21%, 8% and 7% of the way up their gaps, and differ by 14% of the gap. These results aren't independent: each hybrid starts from r²SCAN's structures and spins and tries no other charge, and r²SCAN takes HSE06's band edges.", "Across a series of dopants between the atoms in this crystal, r²SCAN, HSE06 and DD-RSH-CAM mostly agree on the trend of the levels that all three give as values. Among 6 dopants, 28 pairs of those levels have the same charges and lie at least 5% of the gap apart in some functional, and all three put 23 of these pairs in the same order. That leaves out any level that one of them doesn't settle, on which they may agree less. On whether a dopant can turn positive, negative, both or neither anywhere in the gap, they agree for 5 of the 5 whose stable charges all three give."]}, "run_times": {"this_property": ["Our DFT code, r²SCAN DFPT permittivity and Born charges with their ground state (5 atoms, 128 k-points, further k-points of its own for the field's response): 5 s on 4 vCPUs (AMD EPYC).", "Our DFT code, RPA@r²SCAN dielectric matrix at one q-point with its ground state (5 atoms, 2×2×2 k-mesh, 585 empty bands, 150 eV screening cutoff): 3 s on 4 vCPUs (AMD EPYC).", "Our DFT code, DD-RSH-CAM single point (5 atoms, 128 k-points): 12 s on 16 vCPUs (AMD EPYC).", "Our DFT code, DD-RSH-CAM's screened stand-in single point with band energies (5 atoms, 128 k-points, bands at 2 k-points): 19 s on 16 vCPUs (AMD EPYC).", "Our DFT code, r²SCAN single point, 2 runs (5 atoms): 6 s (128 k-points) and 8 s (9×9×9 k-mesh) on 4 vCPUs (AMD EPYC).", "Our DFT code, HSE06 single point with band energies (5 atoms, 128 k-points, bands at 2 k-points): 14 s on 16 vCPUs (AMD EPYC).", "Our DFT code, r²SCAN single point with band energies (5 atoms, 250 k-points, bands at 4 k-points): 6 s on 4 vCPUs (AMD EPYC).", "Our DFT code, r²SCAN DFPT Γ-point phonons, permittivity and Born charges with their ground state (5 atoms, 128 k-points, further k-points of its own for the field's response): 19 s on 4 vCPUs (AMD EPYC).", "pydefect, finite-size charge corrections, 44 runs: 1 to 3 s each on 4 vCPUs, summing to 86 s.", "Its runs, timed or not, include those on the perfect crystal, and the semilocal search for the defect's structures."]}}